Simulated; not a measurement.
{"formula": "V3Au", "space_group": "Pm-3n", "property": "surface energy and work function", "of": {"face": "(1 1 1)", "terminations": ["Au, with 3 V at 0.71 Å beneath it as cut", "3 V, with Au at 0.71 Å beneath it as cut"]}, "method": {"name": "r²SCAN on a slab", "program": "dft", "known_error": "In our r²SCAN tests on four faces of Fe and Ni, work functions were 0.25 to 1.0 eV too low, and Fe's mean surface energy matched measurement; other magnets' are untested."}, "notes": ["The slab was started in the crystal's magnetic order, and no other was tried at the face.", "The surface stress is rough: in our test on one face of a metal, it went from 0.8 to 1.9 N/m with the mesh and the thickness.", "The moments are sizes, for each element's outermost atoms, however deep those lie. Each is within a sphere whose radius is about 0.4 of its atom's shortest bond, so a change in that bond at the face changes the value by that alone.", "The cut breaks 36.4 V–V (2.44 to 3.00 Å) and 29.1 V–Au (2.72 to 2.74 Å) bonds per nm², for the two new faces together.", "The slab's two sides differ, so its energy and stress are their means, and any pair of numbers is in the order of the terminations.", "The slab is bare and stoichiometric. A learned potential (PET-OMat) chose its cut and starting positions, from which r²SCAN relaxed it, with its middle held. A reconstruction may have been missed, and no other thickness was tried.", "The values leave out spin–orbit coupling.", "The remaining notes are on the crystal's structure and ground state.", "r²SCAN can give a metal moments that are too large, or that the real one lacks, and can choose the wrong order."], "caution": "Some of these results are doubtful; see the notes after them.", "values": {"mean_surface_energy_J_per_m2": 2.43, "work_function_eV": [4.19, 3.89], "mean_tensile_surface_stress_averaged_over_directions_N_per_m": 0.9, "outer_atoms_move_out_from_slab_middle_A": [{"Au": -0.04}, {"V": -0.08}], "moment_within_spheres_of_topmost_atoms_μB": [{"V": 2.04}, {"V": 2.08}], "their_moment_within_spheres_in_the_crystal_μB": [{"V": 1.15}, {"V": 1.15}]}, "structure": {"cell": {"a": 4.884}, "sites": [["V", "6c", 0.25, 0, 0.5], ["Au", "2a", 0, 0, 0]], "relaxed_in": "r²SCAN", "starting_structure": "a calculated one from the Materials Project", "slab": {"atoms": 32, "thickness_A": 11.3, "surface_cell": {"a": 6.89, "b": 6.89, "gamma": 60.4}}}, "ground_state": {"method": "r²SCAN", "program": "dft", "energy_above_hull_meV_per_atom": 0, "magnetic_order": "antiferromagnetic"}, "notes_on_the_results": {"notes": ["Another cut of this face, which the learned potential puts about as low or lower, wasn't calculated to the end or failed a check.", "The remaining notes are on the crystal's structure and ground state.", "In its magnetic order, a distortion strains the crystal by up to 0.6%, which is averaged out in the structure that is given."]}, "run_times": {"this_property": ["The learned potential PET-OMat, first guess at the structure, which DFT may not use (8 atoms): 7 s on 4 vCPUs (Intel Xeon).", "The learned potential PET-OMat, screening and relaxations of candidate slabs, 3 runs (at most 96 atoms): from 33 s (1 face) to 93 s (8 faces) on 16 vCPUs (Intel Xeon), summing to 3.1 min.", "r²SCAN relaxation in a fixed cell, 6 runs (spin-polarised, cell with vacuum): from 13 min (32 atoms, 36 k-points, 5 steps) to 2.1 h (48 atoms, 36 k-points, 7 steps) on 16 vCPUs (AMD EPYC), summing to 5.9 h.", "r²SCAN single point, 10 runs (spin-polarised): from 2.2 min (8 atoms, 2,016 k-points) to 22 min (24 atoms, 144 k-points, cell with vacuum) on 16 vCPUs, summing to 1.7 h.", "r²SCAN single point (48 atoms, 72 k-points, spin-polarised, cell with vacuum): 15 min on 32 vCPUs (AMD EPYC).", "r²SCAN relaxation in a fixed cell, unfinished (64 atoms, 24 k-points, spin-polarised, cell with vacuum): 7.0 h on 16 vCPUs (Intel Xeon).", "Together these used 242 vCPU-hours.", "These runs were for 7 cuts of its faces together."]}}